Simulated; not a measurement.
{"formula": "Ca2TeF2", "space_group": "I4/mmm", "property": "relaxed structure and formation energy", "method": {"name": "r²SCAN", "program": "dft", "known_error": "On oxides and halides in our tests, it missed measured formation enthalpies by 0.07 eV per atom and volumes by 1% on average. Its competing phases and elements may have used any of our builds. Put on one zero, their energies agreed within 0.13 meV per atom in nine of ten, but about one magnetic run in fifty ended in another state."}, "notes": ["A learned potential took the relaxation's first steps, and DFT finished it. No distortion of lower symmetry was looked for, except any that an order of spins or orbitals brings, so the crystal may be unstable against one.", "The values with spin–orbit coupling rest on a further run, with no atom moved. All the others leave it out.", "The hull is built from a list of measured and predicted phases of these elements, in the same method. Most of those were relaxed by a learned potential and then loosely by DFT, which in a few left the potential's cell as it was.", "The formation energy is relative to fcc Ca, trigonal Te and F₂ molecules.", "Our list of phases has no other structure of this formula, so none was compared.", "The gap in r²SCAN is typically 20 to 30% too narrow, by our tests."], "values": {"formation_energy_eV_per_atom": -3.275, "energy_above_hull_meV_per_atom": 42, "cohesive_energy_eV_per_atom": 4.91, "band_gap_eV": 2.03, "gap_is_direct": false, "least_direct_gap_eV": 2.88, "density_g_per_cm3": 4.18, "volume_Å3_per_atom": 19.5, "magnetic_order": "none", "formation_energy_with_spin_orbit_eV_per_atom": -3.271, "band_gap_with_spin_orbit_eV": 2.01, "least_direct_gap_with_spin_orbit_eV": 2.64, "dimensions_of_bonding": 3, "is_polar": false, "nearest_neighbours_Å": {"Ca–F": 2.34, "Ca–Te": 3.36}, "neighbours": {"Ca": "4 F at 2.34 Å and 4 Te at 3.36 Å [CaF₄Te₄ square antiprism]", "Te": "8 Ca at 3.36 Å", "F": "4 Ca at 2.34 Å"}, "shortest_distances_of_other_pairs_Å": {"Ca–Ca": 3.71}, "lowest_mixture_of_other_formulas": [{"formula": "CaF2", "space_group": "Fm-3m", "share_of_atoms": 0.6, "formation_energy_eV_per_atom": -4.245, "structure_is_from": "the Materials Project"}, {"formula": "CaTe", "space_group": "Fm-3m", "share_of_atoms": 0.4, "formation_energy_eV_per_atom": -1.925, "structure_is_from": "the Materials Project"}], "energy_above_that_mixture_meV_per_atom": 42}, "structure": {"cell": {"a": 3.957, "c": 12.455}, "sites": [["Ca", "4e", 0, 0, 0.351], ["Te", "2a", 0, 0, 0], ["F", "4d", 0, 0.5, 0.25]], "relaxed_in": "r²SCAN", "before_relaxation": {"source": "a calculated one from the Alexandria database", "space_group": "I4/mmm", "cell": {"a": 3.984, "c": 12.605}, "sites": [["Ca", "4e", 0, 0, 0.3518], ["Te", "2a", 0, 0, 0], ["F", "4d", 0, 0.5, 0.25]]}}, "notes_on_the_results": {"notes": ["Through its 4 Te and 4 F, Ca shares faces with 5 Ca, edges with 8 Ca, and corners with 8 Ca.", "No moments survive from a start with parallel spins.", "The band gap is indirect, from the zone-boundary point k = (0.5, 0, 0.5) to the zone-boundary point k = (0.5, 0.5, 0). The least direct gap lies at the zone-boundary point k = (0, 0, 1). Here k is in the reciprocal axes of the conventional cell."]}, "run_times": {"relaxation_and_ground_state": ["The learned potential PET-MAD, first guess at the structure, which DFT may not use (5 atoms): 12 s on 4 vCPUs (AMD EPYC).", "r²SCAN single point, 3 runs (5 atoms): from 4 s (75 k-points) to 7 s (400 k-points) on 4 vCPUs, summing to 18 s.", "r²SCAN relaxation (5 atoms, 100 k-points, 5 steps): 5 s on 4 vCPUs (AMD EPYC).", "r²SCAN single point with band energies, 2 runs (5 atoms, 100 k-points): 5 s (bands at 12 k-points) and 6 s (bands at 61 k-points) on 4 vCPUs (AMD EPYC).", "r²SCAN+SOC single point with band energies (5 atoms, 75 k-points, bands at 10 k-points): 8 s on 4 vCPUs (AMD EPYC).", "Together these used 3.6 vCPU-minutes."]}}